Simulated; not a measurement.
{"film": "amorphous In–Ga–Zn oxide (In:Ga:Zn = 2:3:1)", "defect": "one added H", "method": "Plane-wave PAW DFT in VASP 6.6.1, with the potentials In_d, Ga_d_GW, Zn, O and H, at 450 eV, in a periodic amorphous cell of about 72 metal atoms, made self-consistent at the one k-point (¼, ¼, ¼). Each run begins with a rough one in PBEsol, which in a charged cell gives a BRMIX warning, as it starts from neutral atoms. Every run is a single point at a structure that r²SCAN relaxed in our DFT code, in a cell that a learned potential had quenched. A defect's structure is a minimum from a search about one site. It needn't be the lowest there, nor its charge the stable one. The cell has one defect for about 100 O, and a uniform background cancels any charge. Its O are matched to the perfect film's by the least movement, which also names any vacant site, and a distance from the defect is from the nearest of that site and its H. r²SCAN and LAK are meta-GGAs, and HSE06 is a screened hybrid. A quadrupole coupling, as NMR sees it, is C_Q = eQV_zz/h, where V_zz is the largest principal value in size of the electric field gradient at the nucleus, with the atoms at rest and no spin. η is that tensor's asymmetry, from 0 to 1, and near 1 the sign of C_Q means little. Q is 2.85783 for ²H, −25.58 for ¹⁷O, 772 for ¹¹⁵In, 107 for ⁷¹Ga and 122 for ⁶⁷Zn, in mb (Pyykkö, Mol. Phys. 116, 1328, 2018), the last good to 8%. The cores are frozen, so their polarisation is left out. The atoms described are any H, any hydroxyl's O, the nearest metal to any H on metal and, where electrons are trapped, the nearby metal or pair of metals whose spheres gain most s electrons in r²SCAN. Beside an H, those must also match the metals that hold the electrons in our DFT code. If that leaves no O or no metal, the most changed one is added, which is that within 4 Å whose 1s level the defect moves most, up or down. In, Ga and Zn count as bonded to O within 2.65, 2.35 and 2.5 Å, and to H within 2.45, 2.2 and 2.25, and H to O within 1.3.", "film's_making": "The film is modelled by 8 cubic, periodic and stoichiometric cells of 174 atoms, with no surface and no hydrogen of their own. A learned potential cooled each from a melt, at 10 K/ps from 1,900 to 700 K, at no pressure. r²SCAN relaxed the cells to zero pressure, though a cube keeps a shear stress of about 1 GPa, and aged them: it put a vacancy (neutral, and +2) or a proton at each O, or a hydride beside each metal atom, relaxed, undid that and relaxed again, and kept any form that was over 0.04 eV lower with no O–O or metal–metal bond. A wider search can still find lower ones. A sputtered or ALD film isn't made so, and its structure may differ.", "known_errors": "Against PySCF's r²SCAN with all electrons in 11 small molecules, the gradients at In, Ga and Zn were on average 10 to 12% too small with the usual potentials, and 2 to 4% with semicore ones, which free the next s and p shells. With either they were about 4% too small at O, and 3% too large at H. In four cells of amorphous InGaZnO₄, semicore potentials raised In's by 10%, Ga's by 9% and Zn's by 4%. No value here is corrected for that. In five defects' cells with the usual potentials, a cutoff of 600 eV or four k-points moved an element's in r²SCAN by under 1% on average. No larger cell was tried, and no second code has repeated a film.", "lab_check": "Against seven measured couplings of Zn, Ga and O in crystalline oxides and hydroxides, r²SCAN's median miss was 20%, which misses our bar of 15%, LAK's 20% and HSE06's 18%. r²SCAN's were 20 to 26% too small at three Ga, 43% at the one Zn, and up to 17% too large at three O. With semicore potentials, which we tried afterwards, its median miss was 18%. We found none at In or H, or in a film.", "series": "Quadrupole couplings: added H atoms in amorphous In–Ga–Zn oxide (In:Ga:Zn = 2:3:1)", "cell": {"name": "cell 3, site 127", "atoms_with_no_defect": "In24 Ga36 Zn12 O102", "side_Å": 12.95, "film's_density_g/cm³": 5.81}, "charge": "−1", "hydrogen_is": "H on metal", "atoms_within_4_Å_of_the_defect_or_described_below,_by_their_numbers_in_this_cell,_xyz_in_Å": "H 174: 0.00 0.00 0.00; Zn 67: 0.73 0.62 1.36; Ga 44: -0.27 1.52 -1.34; In 12: -2.07 -0.08 0.66; In 6: -0.06 -1.71 -1.56; O 144: -1.25 0.07 -2.04; O 159: -1.48 1.91 0.06; O 127: 1.45 1.86 -0.56; O 115: -1.18 -2.10 0.27; O 119: -0.75 -0.42 2.31; O 86: 1.86 -1.31 -0.97; Zn 71: 0.03 -2.17 1.91; O 74: 2.19 -0.52 1.98; In 4: 2.84 0.52 -1.59; Ga 24: 2.80 -1.65 0.60; O 126: 1.01 2.39 2.12; O 87: 1.42 0.65 -3.20; Ga 37: 1.43 3.41 0.62; O 157: 1.75 -3.13 1.40; O 172: -0.56 2.79 -2.73", "about_this_form": ["This form came from a search for H on metal, which usually isn't the lowest at this charge: in r²SCAN a hydroxyl beside a metal–metal bond is often lower."], "nuclei": [{"nucleus": "²H of atom 174", "is": "an H on metal", "neighbours_(and_how_many_O_each_metal_has)": "Zn at 1.67 Å (4 O), Ga at 2.04 Å (4 O), In at 2.17 Å (5 O), In at 2.32 Å (6 O); nearest O at 2.40 and 2.42 Å", "C_Q_MHz": {"r²SCAN": 0.038, "LAK": 0.039, "HSE06": 0.04}, "η": {"r²SCAN": 0.19, "LAK": 0.18, "HSE06": 0.18}}, {"nucleus": "¹⁷O of atom 127", "is": "the most changed O within 4 Å", "neighbours_(and_how_many_O_each_metal_has)": "Ga at 1.92 Å (4 O), Ga at 1.95 Å (5 O), In at 2.19 Å (6 O), Zn at 2.39 Å (4 O)", "from_the_defect_Å": 2.42, "in_the_perfect_film": "Ga at 1.88 Å (4 O), Ga at 2.02 Å (5 O), Zn at 2.12 Å (4 O), In at 2.22 Å (6 O)", "moved_from_there_Å": 0.31, "in_the_perfect_film_in_r²SCAN": {"C_Q_MHz": -2.13, "η": 0.61}, "C_Q_MHz": {"r²SCAN": 4.57, "LAK": 4.42, "HSE06": 4.73}, "η": {"r²SCAN": 0.64, "LAK": 0.66, "HSE06": 0.61}}, {"nucleus": "⁶⁷Zn of atom 67", "is": "the nearest metal to an H on metal", "neighbours": "O at 1.94, 1.95, 2.05 and 2.39 Å; H at 1.67 Å; nearest metal Zn at 2.93 Å", "from_the_defect_Å": 1.67, "in_the_perfect_film": "O at 1.94, 1.95, 1.95 and 2.12 Å; nearest metal Ga at 2.90 Å", "moved_from_there_Å": 0.23, "in_the_perfect_film_in_r²SCAN": {"C_Q_MHz": 21.8, "η": 0.6}, "C_Q_MHz": {"r²SCAN": 14.7, "LAK": 15.0, "HSE06": 15.0}, "η": {"r²SCAN": 0.92, "LAK": 0.94, "HSE06": 0.95}}], "other_atoms_within_4_Å": {"columns": "the atom (and its neighbours), its distance from the defect in Å, C_Q in MHz in the perfect film in r²SCAN, the same here in r²SCAN, LAK and HSE06, and η here in r²SCAN", "rows": ["Ga 44 (4 O and 1 H, was 4 O) 2.04 14.4 13.8 14.0 14.1 0.72", "In 12 (5 O and 1 H, was 6 O) 2.17 -196 -276 -274 -291 0.75", "In 6 (6 O and 1 H, was 6 O) 2.32 231 -273 -273 -286 0.35", "O 144 (InGa2, was In2Ga) 2.40 -2.14 -3.92 -3.73 -4.01 0.58", "O 159 (InGa2) 2.42 3.81 4.60 4.32 4.82 0.22", "O 115 (In3Zn) 2.43 -1.76 -2.17 -2.07 -2.28 0.25", "O 119 (In2Zn2) 2.46 -1.91 1.67 1.56 1.81 0.22", "O 86 (In2Ga) 2.47 4.38 5.01 4.65 5.25 0.48", "Zn 71 (4 O) 2.89 19.6 22.2 22.6 22.5 0.75", "O 74 (Ga2Zn) 3.00 4.87 4.87 4.57 5.06 0.63", "In 4 (6 O) 3.29 224 182 181 191 0.42", "Ga 24 (5 O) 3.31 -11.5 -11.8 -11.9 -12.4 0.75", "O 126 (Ga2Zn) 3.35 -4.42 4.68 4.30 4.86 0.88", "O 87 (In2Ga) 3.56 3.79 3.68 3.41 3.83 0.26", "Ga 37 (5 O) 3.75 -11.8 10.7 10.6 11.1 0.52", "O 157 (In2GaZn) 3.85 -1.83 1.92 1.84 2.02 0.95", "O 172 (InGa3) 3.94 3.25 2.62 2.52 2.68 0.74"]}, "run_times": ["r²SCAN ground state, with core levels and field gradients, in VASP, 2 runs (174 to 175 atoms): 784 to 812 s each on 16 vCPUs (AMD EPYC, Intel Xeon).", "LAK ground state, with core levels and field gradients, in VASP (175 atoms): 772 s on 16 vCPUs (AMD EPYC).", "HSE06 ground state, with core levels and field gradients, in VASP (175 atoms): 3,971 s on 16 vCPUs (AMD EPYC)."]}